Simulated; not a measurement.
{"formula": "SrCu2O2", "space_group": "I4_1/amd", "property": "the band gap in LAK, TASK, mTASK or HLE17, semilocal stand-ins for a hybrid", "method": {"name": "a meta-GGA made for gaps, starting from the crystal as relaxed in r²SCAN", "program": "VASP 6.6.1", "settings": {"functional": "LAK"}, "run_in": "LAK", "in_general": "Each meta-GGA is self-consistent on the ground state's structure and magnetic order, without spin–orbit coupling. Against measured gaps, our mean signed errors for s–p semiconductors and for insulators over 4.5 eV were: TASK +0.1 and −0.5 eV, mTASK +0.4 and +0.5, LAK −0.2 and −2.4, HLE17 −0.3 and −1.7, and r²SCAN −0.6 and −2.5. All were low for oxides with empty d shells, and TASK averaged −0.7 in oxides and fluorides. VASP gives the levels, and our own scripts find the band edges. Any check in GPAW calls Libxc through a wrapper of our own for LAK and HLE17, and makes some of its PAW files afresh."}, "values": {"band_gap_in_LAK_in_eV": 2.24, "excess_of_the_least_direct_gap_over_the_band_gap_in_LAK_in_eV": 0}, "structure": {"origin_choice": 2, "cell": {"a": 5.459, "c": 9.795}, "sites": [["Sr", "4a", 0, 0.75, 0.125], ["Cu", "8d", 0, 0, 0.5], ["O", "8e", 0, 0.25, 0.1251]], "relaxed_in": "r²SCAN", "starting_structure": "a calculated one from the Materials Project"}, "notes_on_the_results": {"notes": ["Band gap in LAK, by VASP, on the structure that r²SCAN gave: 2.24 eV, direct, at Γ.", "Band gap in r²SCAN itself, by our DFT code in the ground state: 2.12 eV, direct, at Γ."]}, "run_times": {"this_calculation": ["VASP, LAK ground state and band-edge search (10 atoms, 75 k-points): 3.6 min on 16 vCPUs (Intel Xeon)."]}}